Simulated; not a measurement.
{"formula": "La8Ga2Sb", "space_group": "C2/m", "property": "electric field gradients and quadrupole couplings", "method": {"name": "r²SCAN", "program": "dft", "known_error": "In our tests on 74 crystals, 83 quadrupole couplings of various elements lay typically 10% from the measured ones, and within 25% four times in five, though small ones can be far off."}, "notes": ["The gradients are for atoms at rest. Vzz is the tensor's principal value of largest size. A coupling is the size of eQVzz/h, for the isotope's tabulated quadrupole moment Q (Stone, IAEA, INDC(NDS)-0833, 2021). A site's number counts its element's sites in the structure's order.", "Spin–orbit coupling is left out, which can move the gradients at and beside Sb. In our tests it moved some heavy elements' by next to nothing, and Bi's in Bi₂Se₃ by over half."], "caution": "Some of these results are doubtful; see the notes after them.", "structure": {"cell": {"a": 17.944, "b": 4.917, "c": 8.317, "beta": 111.14}, "sites": [["La", "4i", 0.1103, 0, 0.437], ["La", "4i", 0.1705, 0, 0.9262], ["La", "4i", 0.3361, 0, 0.7412], ["La", "4i", 0.4444, 0, 0.2584], ["Ga", "4i", 0.2826, 0, 0.3207], ["Sb", "2a", 0, 0, 0]], "relaxed_in": "r²SCAN", "starting_structure": "a calculated one from the Alexandria database"}, "values": {"sites": {"La1": {"Vzz_1e21_V_per_m2": -12.7, "asymmetry": 0.59, "isotope": "139La", "quadrupole_coupling_size_MHz": 63.5, "highest_NQR_line_MHz": 13.1}, "La2": {"Vzz_1e21_V_per_m2": -15.3, "asymmetry": 0.59, "isotope": "139La", "quadrupole_coupling_size_MHz": 76.3, "highest_NQR_line_MHz": 15.7}, "La3": {"Vzz_1e21_V_per_m2": -11.4, "asymmetry": 0.02, "isotope": "139La", "quadrupole_coupling_size_MHz": 56.7, "highest_NQR_line_MHz": 12.1}, "La4": {"Vzz_1e21_V_per_m2": -13.8, "asymmetry": 0.39, "isotope": "139La", "quadrupole_coupling_size_MHz": 68.8, "highest_NQR_line_MHz": 14.5}, "Ga": {"Vzz_1e21_V_per_m2": 2.07, "asymmetry": 0.48, "isotope": "69Ga", "quadrupole_coupling_size_MHz": 8.55, "highest_NQR_line_MHz": 4.43}, "Sb": {"Vzz_1e21_V_per_m2": -4.87, "asymmetry": 0.75, "Vzz_axis": "towards a neighbouring La", "isotope": "121Sb", "quadrupole_coupling_size_MHz": 63.9, "highest_NQR_line_MHz": 17.6}}}, "ground_state": {"method": "r²SCAN", "program": "dft", "energy_above_hull_meV_per_atom": 77, "magnetic_order": "none"}, "notes_on_the_results": {"notes": ["By Löwdin's projections, Sb's p orbital along the axis of Vzz holds 1.21 electrons, and the two across it 1.23 each on average. These counts move charge from anions to cations, so they compare only between sites with like neighbours, and to about 0.03 electron. In our tests an imbalance of under 0.2 electron followed the gradient poorly.", "At La1, La2, La3, La4 and Ga, a coarser mesh of k-points may change the gradient by up to a quarter, or by 0.04 × 10²¹ V/m² where it is small."]}, "run_times": {"this_property": ["r²SCAN single point with electric field gradients, 2 runs (11 atoms): 17 s (288 k-points) and 31 s (648 k-points) on 16 vCPUs (AMD EPYC).", "r²SCAN single point (11 atoms, 288 k-points): 23 s on 16 vCPUs (AMD EPYC).", "Together these used 19 vCPU-minutes."]}}